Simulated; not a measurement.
{"formula": "Eu4Ge3Si", "space_group": "Pmm2", "property": "Mössbauer parameters", "of": {"nucleus": "151Eu"}, "method": {"name": "r²SCAN", "program": "dft", "known_error": "In our tests its isomer shifts missed 26 measured ones by 1.3 mm/s on average, of a range of 14."}, "notes": ["The parameters are for atoms at rest. Velocities are for the γ ray of 21.54 keV. The coupling is eQVzz, for the ground level's tabulated quadrupole moment Q of +903 mb (Stone, IAEA, INDC(NDS)-0833, 2021). A site's number counts its element's sites in the structure's order.", "The isomer shift is against EuF₃, from the density at the nucleus by a straight line that is fitted to the measured shifts of 26 sites. It spreads the shifts of Eu(II) about half as widely again as they are measured. For Eu(III) it has held only in oxides and a fluoride. Beside Cl and Br, r²SCAN left that ion partly divalent, and its shift 4 mm/s too low. We haven't compared this nucleus's calculated couplings with measured ones.", "Spin–orbit coupling is left out, which can move the gradients at and beside Eu. In our tests it moved some heavy elements' by next to nothing, and Bi's in Bi₂Se₃ by over half.", "The gradients are those of the magnetic state, whose order, uneven filling of the orbitals or slight distortion can give a site a gradient or an asymmetry that the structure's symmetry forbids.", "In a metal, Eu that is really trivalent or of intermediate valence can come out too nearly divalent, with a shift that is several mm/s too low.", "The remaining notes are on the crystal's structure and ground state.", "r²SCAN puts Eu's filled 4f levels too high, which narrows the gap of a compound of divalent Eu or closes it, and its volume can be 5% too small.", "r²SCAN can choose the wrong magnetic order in a metal."], "values": {"sites": {"Eu1": {"isomer_shift_mm_per_s": -8.0, "quadrupole_coupling_mm_per_s": -4.43, "Vzz_1e21_V_per_m2": -3.53, "asymmetry": 0.35, "Vzz_axis": "along a"}, "Eu2": {"isomer_shift_mm_per_s": -8.2, "quadrupole_coupling_mm_per_s": -4.34, "Vzz_1e21_V_per_m2": -3.45, "asymmetry": 0.37, "Vzz_axis": "along a"}, "Eu3": {"isomer_shift_mm_per_s": -8.2, "quadrupole_coupling_mm_per_s": -3.82, "Vzz_1e21_V_per_m2": -3.04, "asymmetry": 0.1, "Vzz_axis": "along a"}, "Eu4": {"isomer_shift_mm_per_s": -8.1, "quadrupole_coupling_mm_per_s": -3.89, "Vzz_1e21_V_per_m2": -3.09, "asymmetry": 0.17, "Vzz_axis": "along a"}}, "mean_isomer_shift_mm_per_s": -8.1}, "structure": {"cell": {"a": 4.026, "b": 4.606, "c": 11.146}, "sites": [["Eu", "1a", 0, 0, 0], ["Eu", "1b", 0, 0.5, 0.4997], ["Eu", "1c", 0.5, 0, 0.2791], ["Eu", "1d", 0.5, 0.5, 0.7824], ["Ge", "1a", 0, 0, 0.7124], ["Ge", "1b", 0, 0.5, 0.2092], ["Ge", "1c", 0.5, 0, 0.5675], ["Si", "1d", 0.5, 0.5, 0.0715]], "relaxed_in": "r²SCAN", "starting_structure": "a guess, made by putting other elements into another crystal's structure, and relaxing or resizing it with learned potentials"}, "ground_state": {"method": "r²SCAN", "program": "dft", "energy_above_hull_meV_per_atom": 4, "magnetic_order": "ferromagnetic"}, "notes_on_the_results": {"notes": ["No hyperfine field is given, since in our tests at Eu and Gd its contact part was 3 to 8 times the whole measured field."]}, "run_times": {"this_property": ["r²SCAN single point with electric field gradients, 2 runs (8 atoms, spin-polarised): 1.7 min (880 k-points) and 3.1 min (1,800 k-points) on 16 vCPUs (AMD EPYC)."]}}